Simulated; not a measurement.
{"formula": "PbI2", "space_group": "P6_3mc", "property": "spin–orbit splittings at the band edges", "method": {"name": "r²SCAN with spin–orbit coupling", "program": "dft", "known_error": "In our tests on 11 semiconductors with no atom heavier than tellurium, r²SCAN's split-off energies were typically 5% under the measured ones (in Carrier and Wei, arXiv:cond-mat/0403409), while its gaps are usually too narrow, and its spin splittings have had only one test against measurement (Sakano et al., arXiv:1205.3005)."}, "notes": ["The bands, and so the gap, were made self-consistent with spin–orbit coupling, with no atom moved.", "The ground state's gap with the coupling is from another run, whose band edges were sought in another way.", "The remaining notes are on the crystal's structure and ground state.", "Without spin–orbit coupling, the gap in r²SCAN+rVV10 of a halide of Tl or Pb is typically about 10% too narrow.", "With spin–orbit coupling a gap in r²SCAN+rVV10 is usually too narrow, so it needn't be nearer the real one than the gap without."], "structure": {"cell": {"a": 4.561, "c": 28.228}, "sites": [["Pb", "2b", "1/3", "2/3", 0], ["Pb", "2b", "1/3", "2/3", 0.2498], ["I", "2a", 0, 0, 0.0667], ["I", "2a", 0, 0, 0.3164], ["I", "2b", "1/3", "2/3", 0.4334], ["I", "2b", "1/3", "2/3", 0.6831]], "relaxed_in": "r²SCAN+rVV10", "starting_structure": "a calculated one from the Materials Project"}, "values": {"r²SCAN_gap_without_the_coupling_eV": 2.63, "r²SCAN_gap_with_the_coupling_eV": 1.75, "valence_top_at": "Γ", "conduction_bottom_at": "Γ", "valence_spin_splitting_meV": 0, "valence_spin_splitting_coefficient_α_eV_Å": "under 0.05", "conduction_spin_splitting_meV": 0, "conduction_spin_splitting_coefficient_α_eV_Å": "under 0.05"}, "measured": ["Measured: band gap 2.56 eV (4-layer polytype, 4.2 K).", "Measured: band gap 2.54 eV (4-layer polytype, 1.5 K)."], "ground_state": {"method": "r²SCAN+rVV10", "program": "dft", "energy_above_hull_meV_per_atom": 0, "magnetic_order": "none"}, "notes_on_the_results": {"notes": ["Without the coupling, the valence edge at Γ has three levels within 299 meV. With it, the second pair of levels there lies 252 meV lower than the first, and the third 268 meV lower. The closest fit to one threefold level has a split-off energy of under 1 meV. That doesn't count as a value, since the fit misses one of the levels by 19 meV.", "Without the coupling, the conduction edge isn't a threefold level that lies clear of the other bands, so it gets no split-off energy.", "Spins at the valence edge: the band's two branches lie within 1 meV of each other. Near Γ they have no splitting that is linear in k, or one with a coefficient under 0.05 eV Å. The fit gives about 0.035, which is too small to be resolved here.", "Spins at the conduction edge: the band's two branches lie within 1 meV of each other. Near Γ they have no splitting that is linear in k, or one with a coefficient under 0.05 eV Å. The fit gives about 0.041, which is too small to be resolved here."]}, "run_times": {"this_property": ["r²SCAN single point, 2 runs (12 atoms): 12 s (128 k-points) and 17 s (25 k-points) on 4 vCPUs.", "r²SCAN single point with band energies, 2 runs (12 atoms, 25 k-points): 7 s (bands at 3 k-points) and 17 s (bands at 30 k-points) on 4 vCPUs (AMD EPYC).", "r²SCAN+SOC single point with band energies (12 atoms, 25 k-points, with a search for the band edges over many further k-points): 38 s on 16 vCPUs (AMD EPYC).", "Together these used 14 vCPU-minutes."]}}